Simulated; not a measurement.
{"formula": "Rb2CrCl4F2", "space_group": "Fmmm", "property": "effective masses", "method": {"name": "r²SCAN+U+rVV10 without spin–orbit coupling or phonons, as the bare bands' conductivity masses, averaged over each edge's carriers at 300 K", "program": "The DFT code and BoltzTraP2 26.3.1"}, "notes": ["A carrier's mass is the harmonic mean over directions.", "The distance to the next band is the least at one k-point, among the states within 0.1 eV of the edge.", "The moments are held in their order, which a real crystal may have lost at 300 K. Another order, even of nearly the same energy, can halve or double a heavy mass.", "Values are capped at 50 mₑ. A heavier mass is only rough, and the interpolation's noise can make it far too light.", "These masses can depend strongly on the U, and with the same U two codes differed by a quarter in one of our tests. Real carriers in such a crystal may hop as small polarons, which are left out.", "The remaining notes are on the crystal's structure and ground state.", "In our tests on five chlorides and bromides, the gap in r²SCAN with a U was up to 1.5 eV too narrow. We have tested no fluoride, whose gap may be several eV too narrow.", "r²SCAN+U+rVV10 can choose the wrong magnetic order, or give one to a crystal that really has none.", "With a U, an order of the d orbitals can distort a crystal far more than it really does."], "caution": "Some of these results are doubtful; see the notes after them.", "structure": {"cell": {"a": 9.186, "b": 9.557, "c": 9.865}, "sites": [["Rb", "8f", 0.25, 0.25, 0.25], ["Cr", "4a", 0, 0, 0], ["Cl", "8h", 0, 0.2407, 0], ["Cl", "8i", 0, 0, 0.2364], ["F", "8g", 0.1947, 0, 0]], "relaxed_in": "r²SCAN+U+rVV10 (U = 1 eV on Cr)", "starting_structure": "a calculated one, made by putting other elements into a structure from the Materials Project or the Crystallography Open Database and relaxing it with the learned potential PET-OMat"}, "values": {"electron_mass_mₑ": 12, "electron_masses_by_direction_mₑ": {"along b": 7.7, "along a": 9.1, "along c": "over 50"}, "electron_density_of_states_mass_mₑ": 8.9, "effective_density_of_conduction_states_at_300_K_per_cm3": 6.6e+20, "distance_to_the_next_conduction_band_of_its_spin_eV": 1.49, "hole_mass_mₑ": 1.6, "hole_masses_by_direction_mₑ": {"along c": 1.0, "along b": 1.1, "along a": 44}, "hole_density_of_states_mass_mₑ": 2.8, "effective_density_of_valence_states_at_300_K_per_cm3": 1.2e+20, "distance_to_the_next_valence_band_of_its_spin_eV": 0.31}, "ground_state": {"method": "r²SCAN+U+rVV10", "program": "dft", "energy_above_hull_meV_per_atom": 75, "magnetic_order": "antiferromagnetic"}, "notes_on_the_results": {"notes": ["Electrons: 7.68 mₑ along b, 9.09 along a and 18000 along c, with a harmonic mean of 12.5. Their density-of-states mass, with all bands and valleys, is 8.86 mₑ. At the edge's own wavevector, the next band of its spin lies 1.50 eV higher. Among the states within 0.1 eV of the edge, that vertical distance falls to about 1.49 eV.", "The gap of these bands, 0.62 eV, is well under HSE06's, 1.85, but HSE06 can overstate the gaps of such compounds, so either may be the nearer.", "The magnetic cell is twice as large as the crystal's primitive cell. That folds the bands, so the next band can be the same one, brought from another wavevector.", "The remaining notes are on the crystal's structure and ground state.", "The crystal's relaxation began in space group I4/mmm with 9 atoms in the primitive cell, and didn't keep that symmetry."], "on_the_method": {"known_error": "We have no test on magnets or on bands as narrow as its electrons', whose masses depend strongly on the functional and the U, and whose real carriers often hop as small polarons."}}, "run_times": {"this_property": ["r²SCAN+U+rVV10 single point with band energies, 6 runs (18 atoms, 108 k-points, spin-polarised): from 15 s (bands at 2 k-points) to 1.7 min (bands at 320 k-points) on 16 vCPUs (Intel Xeon), summing to 5.8 min.", "BoltzTraP2, band interpolation and Boltzmann transport (18 atoms, 12 bands, 437 irreducible k-points): 4 s on 4 vCPUs (AMD EPYC).", "Together these used 94 vCPU-minutes."]}}